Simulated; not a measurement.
{"formula": "MnCoGe", "space_group": "Ima2", "property": "magnetic ground state among collinear orders", "method": {"name": "r²SCAN", "program": "dft", "known_error": "On metals of V to Ni other than oxides and halides in our tests, it told rightly whether a magnet has a net moment or is an antiferromagnet in 82 of 96, made strong magnets' net moments 14% too large on average, and gave moments to 13 of 22 that have no magnetic order. Its competing phases and elements may have used any of our builds. Put on one zero, their energies agreed within 0.13 meV per atom in nine of ten, but about one magnetic run in fifty ended in another state."}, "notes": ["The moments are spins alone, and a site's is that within a sphere whose radius is about 0.4 of its atom's shortest bond.", "A label such as Mn1 counts that element's sites, in the structure's order.", "Moments that are too large can reverse the polarisation's sign, as they do in iron.", "In our tests r²SCAN made most magnetic metals' net moments too large, a few by over half. A weak moment can be several times too large, and even a large one may not be real.", "r²SCAN's large moments on Mn made several metals' volumes over 5% too large in our tests."], "caution": "Some of these results are doubtful; see the notes after them.", "structure": {"cell": {"a": 6.786, "b": 10.843, "c": 6.337}, "sites": [["Mn", "4b", 0.25, 0.0077, 0], ["Mn", "4b", 0.25, 0.2162, 0.372], ["Mn", "4b", 0.25, 0.6903, 0.8963], ["Co", "4a", 0, 0, 0.3398], ["Co", "8c", 0.0357, 0.6268, 0.2228], ["Ge", "4b", 0.25, 0.0265, 0.6015], ["Ge", "8c", 0.0086, 0.6686, 0.5903]], "relaxed_in": "r²SCAN", "starting_structure": "a calculated one from the Open Quantum Materials Database"}, "values": {"magnetic_order": "ferromagnetic", "kind_of_order_is_decided_in_this_method": true, "net_moment_μB_per_formula_unit": 4.36, "magnetisation_T": 1.31, "site_moments_μB": {"Mn1": 3.49, "Mn2": 3.49, "Mn3": 3.47, "Co1": 1.32, "Co2": 1.01, "Ge1": -0.07, "Ge2": -0.15}, "spin_polarisation_at_fermi_level_percent": -4, "list_of_orders": [{"order": "parallel spins", "energy_meV_per_magnetic_atom": 0}, {"order": "spins opposed in none of the Co1–Mn3 pairs at 2.70 Å, none of the Co1–Mn1 pairs at 2.74 Å, all of the Co1–Mn2 pairs at 2.90 Å and all of the Mn1–Mn2 pairs at 3.10 Å", "energy_meV_per_magnetic_atom": 120}, {"order": "spins opposed in none of the Co1–Mn3 pairs at 2.70 Å, none of the Co1–Mn1 pairs at 2.74 Å, none of the Co1–Mn2 pairs at 2.90 Å and all of the Mn1–Mn2 pairs at 3.10 Å", "energy_meV_per_magnetic_atom": 123}, {"order": "spins opposed in all of the Co1–Mn3 pairs at 2.70 Å, none of the Co1–Mn1 pairs at 2.74 Å, none of the Co1–Mn2 pairs at 2.90 Å and all of the Mn1–Mn2 pairs at 3.10 Å", "energy_meV_per_magnetic_atom": 150}]}, "measured": ["Measured on MnCoGe (Pnma): net moment 1.29 μB/atom.", "Measured on MnCoGe (TiNiSi type, Pnma): saturation moment per atom 1.38 μB (approximate).", "Measured on MnCoGe (Pnma): saturation moment per atom 1.387 μB (polycrystal, 5 K, SQUID magnetometry).", "Measured on MnCoGe (orthorhombic TiNiSi-type, Pnma): saturation moment per atom 1.287 μB (literature measurement)."], "ground_state": {"method": "r²SCAN", "program": "dft", "energy_above_hull_meV_per_atom": 0}, "notes_on_the_results": {"notes": ["By their coarse meshes of k-points, the list's energies can be several meV off.", "The polarisation is averaged over about 0.1 eV, and is negative since it favours the minority spin.", "This is the lowest state found from 33 collinear starts. The list's distances and energies, per Mn or Co atom, are from rougher runs with fewer k-points, on the structure relaxed from parallel spins. With the two compared states relaxed and with the full k-points, the best other state lies 111 meV per Mn or Co atom higher. The list leaves out further states, from +125 up."]}}